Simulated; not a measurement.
{"formula": "BaMgSn", "space_group": "Pnma", "property": "phonon spectrum", "method": {"name": "harmonic phonons by finite displacements in r²SCAN", "program": "The DFT code for the forces and phonopy 4.13 for the interpolation, with our own scripts for the force constants and sums", "known_error": "In our tests of r²SCAN on insulators without moments, the highest optical frequency at Γ, without any longitudinal shift, was typically 1.3% from the measured one (91 crystals) and the entropy at 298 K 1.2% (62), with nine in ten within about 6 and 4%, but one soft polar mode was 30% too low."}, "notes": ["The force constants are from frozen waves at 8 distinct wavevectors, on a superlattice that is at least 10 Å across.", "The sums over the modes are given whether or not the crystal survives to each temperature, and leave out anharmonicity and thermal expansion.", "An instability between the calculated wavevectors could be missed, as could a weak one to a uniform strain.", "The Debye temperature is that of a Debye spectrum with the same mean frequency, and can lie far from the usual one, which rests on the sound waves.", "The dispersion's lines are in the reciprocal axes of the conventional cell, and run from Γ up to the wave that doubles the primitive cell. A point with * is interpolated, which is least sure for the lowest branches, and can make a real mode imaginary. Without the LO–TO splitting, its longitudinal modes may be too low at ζ = 0, and any interpolated point is less sure.", "Wavevectors q are in the reciprocal axes of the conventional cell.", "The values leave out spin–orbit coupling.", "The remaining notes are on the crystal's structure and ground state.", "The ground state's two gaps alone don't show whether spin–orbit coupling has inverted the bands.", "With spin–orbit coupling a gap in r²SCAN is usually too narrow, unless the bands are inverted, so it needn't be nearer the real one than the gap without."], "caution": "Some of these results are doubtful; see the notes after them.", "structure": {"cell": {"a": 8.607, "b": 5.102, "c": 8.881}, "sites": [["Ba", "4c", 0.0056, 0.25, 0.1912], ["Mg", "4c", 0.1513, 0.25, 0.5733], ["Sn", "4c", 0.2937, 0.25, 0.898]], "relaxed_in": "r²SCAN", "starting_structure": "a calculated one from the Open Quantum Materials Database"}, "values": {"has_imaginary_modes": false, "highest_frequency_cm-1": 221, "optical_frequencies_at_gamma_cm-1": [52, 62, 65, 66, 71, 72, 73, 78, 83, 84, 86, 88, 90, 91, 92, 93, 99, 103, 103, 105, 105, 160, 168, 174, 179, 197, 200, 204, 207, 207, 211, 216, 217], "frequencies_at_zone_boundary_cm-1": {"q = (1/2, 0, 0)": [38, 38, 44, 44, 64, 64, 67, 67, 71, 71, 73, 73, 78, 78, 90, 90, 95, 95, 97, 97, 103, 103, 107, 107, 168, 168, 179, 179, 199, 199, 206, 206, 206, 206, 220, 220], "q = (0, 0, 1/2)": [38, 38, 46, 46, 53, 53, 64, 64, 71, 71, 79, 79, 86, 86, 88, 88, 97, 97, 99, 99, 100, 100, 108, 108, 163, 163, 176, 176, 201, 201, 203, 203, 207, 207, 221, 221], "q = (1/2, 0, 1/2)": [46, 46, 47, 47, 55, 55, 63, 63, 75, 75, 78, 78, 86, 86, 90, 90, 92, 92, 99, 99, 101, 101, 102, 102, 165, 165, 175, 175, 202, 202, 203, 203, 209, 209, 218, 218], "q = (0, 1/2, 1/2)": [51, 51, 58, 58, 67, 67, 70, 70, 70, 70, 83, 83, 87, 87, 90, 90, 93, 93, 96, 96, 111, 111, 114, 114, 166, 166, 171, 171, 196, 196, 197, 197, 207, 207, 218, 218], "q = (0, 1/2, 0)": [53, 53, 60, 60, 64, 64, 71, 71, 76, 76, 80, 80, 85, 85, 88, 88, 97, 97, 100, 100, 109, 109, 110, 110, 168, 168, 169, 169, 193, 193, 200, 200, 207, 207, 210, 210], "q = (1/2, 1/2, 0)": [54, 54, 54, 54, 68, 68, 68, 68, 78, 78, 78, 78, 89, 89, 89, 89, 98, 98, 98, 98, 110, 110, 110, 110, 169, 169, 169, 169, 196, 196, 196, 196, 210, 210, 210, 210], "q = (1/2, 1/2, 1/2)": [56, 56, 56, 56, 68, 68, 68, 68, 75, 75, 75, 75, 82, 82, 82, 82, 99, 99, 99, 99, 113, 113, 113, 113, 169, 169, 169, 169, 196, 196, 196, 196, 214, 214, 214, 214]}, "dispersion_cm-1": {"(ζ, 0, 0)": {"ζ = 0": [0, 0, 0, 52, 62, 65, 66, 71, 72, 73, 78, 83, 84, 86, 88, 90, 91, 92, 93, 99, 103, 103, 105, 105, 160, 168, 174, 179, 197, 200, 204, 207, 207, 211, 216, 217], "ζ = 1/4*": [21, 24, 37, 48, 59, 63, 65, 66, 71, 75, 76, 78, 80, 86, 91, 92, 92, 93, 98, 98, 100, 104, 105, 106, 163, 168, 175, 181, 197, 200, 204, 207, 207, 208, 218, 219], "ζ = 1/2": [38, 38, 44, 44, 64, 64, 67, 67, 71, 71, 73, 73, 78, 78, 90, 90, 95, 95, 97, 97, 103, 103, 107, 107, 168, 168, 179, 179, 199, 199, 206, 206, 206, 206, 220, 220]}, "(0, ζ, 0)": {"ζ = 0": [0, 0, 0, 52, 62, 65, 66, 71, 72, 73, 78, 83, 84, 86, 88, 90, 91, 92, 93, 99, 103, 103, 105, 105, 160, 168, 174, 179, 197, 200, 204, 207, 207, 211, 216, 217], "ζ = 1/4*": [38, 41, 49, 59, 63, 67, 67, 69, 71, 74, 75, 77, 84, 85, 86, 92, 95, 97, 102, 103, 103, 104, 106, 107, 163, 168, 172, 173, 197, 198, 201, 205, 208, 210, 210, 211], "ζ = 1/2": [53, 53, 60, 60, 64, 64, 71, 71, 76, 76, 80, 80, 85, 85, 88, 88, 97, 97, 100, 100, 109, 109, 110, 110, 168, 168, 169, 169, 193, 193, 200, 200, 207, 207, 210, 210]}, "(0, 0, ζ)": {"ζ = 0": [0, 0, 0, 52, 62, 65, 66, 71, 72, 73, 78, 83, 84, 86, 88, 90, 91, 92, 93, 99, 103, 103, 105, 105, 160, 168, 174, 179, 197, 200, 204, 207, 207, 211, 216, 217], "ζ = 1/4*": [21, 24, 27, 55, 58, 62, 63, 68, 72, 75, 75, 77, 85, 86, 88, 90, 93, 96, 97, 100, 101, 102, 105, 108, 160, 169, 170, 179, 198, 201, 205, 205, 205, 209, 218, 219], "ζ = 1/2": [38, 38, 46, 46, 53, 53, 64, 64, 71, 71, 79, 79, 86, 86, 88, 88, 97, 97, 99, 99, 100, 100, 108, 108, 163, 163, 176, 176, 201, 201, 203, 203, 207, 207, 221, 221]}}, "density_of_states": {"bin_width_cm-1": 20, "percent_of_modes": [0, 2, 10, 20, 23, 12, 0, 0, 11, 6, 16, 0]}, "mean_frequency_cm-1": 118, "mean_frequency_by_element_cm-1": {"Ba": 76, "Mg": 184, "Sn": 93}, "debye_temperature_of_the_mean_frequency_K": 226, "widest_gap_cm-1": 46, "branch_groups": [{"branches": 24, "range_cm-1": [0, 114], "kinetic_energy_percent": {"Ba": 48, "Sn": 48}}, {"branches": 4, "range_cm-1": [160, 181], "kinetic_energy_percent": {"Mg": 91}}, {"branches": 8, "range_cm-1": [193, 221], "kinetic_energy_percent": {"Mg": 92}}], "zero_point_energy_meV_per_atom": 21.9, "vibrational_free_energy_meV_per_atom": {"50 K": 21, "100 K": 14, "200 K": -13, "298 K": -52, "600 K": -214, "1000 K": -490}, "vibrational_entropy_J_per_K_mol_atoms": {"50 K": 7.1, "100 K": 18.0, "200 K": 33.0, "298 K": 42.5, "600 K": 59.6, "1000 K": 72.3}, "isochoric_heat_capacity_J_per_K_mol_atoms": {"50 K": 11.9, "100 K": 19.4, "200 K": 23.2, "298 K": 24.1, "600 K": 24.7, "1000 K": 24.9}, "isochoric_specific_heat_at_298_K_J_per_g_K": 0.258, "mean_on_site_force_constant_N_per_m": {"Ba": 53, "Mg": 51, "Sn": 67}, "rms_displacement_along_one_axis_at_298_K_Å": {"Ba": 0.117, "Mg": 0.123, "Sn": 0.104}, "rms_displacement_along_one_axis_at_0_K_Å": {"Ba": 0.043, "Mg": 0.065, "Sn": 0.041}, "rms_displacement_by_axis_at_298_K_Å": {"Ba": {"a": 0.11, "b": 0.111, "c": 0.129}, "Mg": {"a": 0.127, "b": 0.118, "c": 0.123}, "Sn": {"a": 0.105, "b": 0.097, "c": 0.112}}}, "ground_state": {"method": "r²SCAN", "program": "dft", "energy_above_hull_meV_per_atom": 27, "magnetic_order": "none"}, "notes_on_the_results": {"notes": ["No Born charges could be had, so the LO–TO splitting is left out near Γ, and the top of each band of modes may be too low. So may the highest frequency, and any gap between the bands may be too wide or not be real.", "The zone's boundary is listed only where a wave doubles the cell. The softest mode there has 54% of its kinetic energy on Ba and 39% on Sn, and moves the atoms mostly along c. Ba moves furthest.", "The remaining notes are on the crystal's structure and ground state.", "The crystal lies 27 meV per atom above another structure of this formula, in space group P4/nmm.", "In r²SCAN, a gap as narrow as this crystal's is often half the real one, or less."]}, "run_times": {"this_property": ["r²SCAN single point (12 atoms, 128 k-points): 38 s on 4 vCPUs (Intel Xeon).", "r²SCAN single point, 50 runs: from 10 s (12 atoms, 128 k-points) to 82 s (24 atoms, 64 k-points) on 16 vCPUs, summing to 40 min.", "phonopy, phonon spectrum and thermal properties from given force constants (12 atoms): 2 s on 4 vCPUs (Intel Xeon).", "phonopy, phonon density of states from given force constants (12 atoms): 2 s on 4 vCPUs (Intel Xeon).", "phonopy, phonon dispersion from given force constants (12 atoms): 2 s on 4 vCPUs (Intel Xeon).", "Together these used 11 vCPU-hours."]}}